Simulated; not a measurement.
{"formula": "NaCuZrS3", "space_group": "Cmcm", "property": "lattice thermal conductivity", "of": {"temperature_K": 300}, "method": {"name": "harmonic phonons by finite displacements in r²SCAN", "program": "Our DFT code for the forces and phonopy 4.13 for the interpolation, with our own scripts for the force constants and sums", "known_error": "In our tests of r²SCAN, 11 of 136 crystals with a measured structure had an imaginary mode, and in 7 crystals whose lowest mode was at 20i to 73i cm⁻¹, VASP's lay within 9 cm⁻¹ of it."}, "notes": ["Wavevectors q are in the reciprocal axes of the conventional cell. After ≡ comes the shortest equivalent one.", "The remaining notes are on the crystal's structure and ground state.", "r²SCAN puts Cu's and Ag's filled d levels too high, so such a compound's gap is typically 0.6 to 1.1 eV too narrow, and can close."], "values": {"conductivity_W_per_m_K": null}, "structure": {"cell": {"a": 3.704, "b": 12.969, "c": 9.782}, "sites": [["Na", "4c", 0, 0.2501, 0.25], ["Cu", "4c", 0, 0.5302, 0.25], ["Zr", "4a", 0, 0, 0], ["S", "4c", 0, 0.9229, 0.25], ["S", "8f", 0, 0.3693, 0.5604]], "relaxed_in": "r²SCAN", "starting_structure": "a calculated one from the Materials Project"}, "ground_state": {"method": "r²SCAN", "program": "our DFT code", "energy_above_hull_meV_per_atom": 0, "magnetic_order": "none"}, "notes_on_the_results": {"notes": ["No conductivity was calculated, since the Boltzmann equation needs every phonon to be real.", "There are imaginary modes at 1 of the 6 wavevectors that were calculated. The lowest calculated mode is 13i cm⁻¹ at the zone-boundary point q = (1, 0, 0) ≡ (0, 1, 0). It has 33% of its kinetic energy on Zr, 33% on S, 17% on Cu and 17% on Na, and moves the atoms mostly along c. Na moves furthest. So the crystal would probably distort at 0 K, unless zero-point motion prevents it. Heat can make such a structure stable, which harmonic phonons can't show."]}, "run_times": {"this_property": ["Our DFT code, r²SCAN single point (12 atoms, 320 k-points): 30 s on 4 vCPUs (AMD EPYC).", "Our DFT code, r²SCAN single point, 54 runs: from 20 s (12 atoms, 320 k-points) to 79 s (24 atoms, 160 k-points) on 16 vCPUs, summing to 35 min.", "Our DFT code, r²SCAN DFPT permittivity and Born charges with their ground state (12 atoms, 120 k-points, 675-point k-mesh for the density and further k-points of its own for the field's response): 1.8 min on 16 vCPUs (AMD EPYC).", "phonopy, phonon spectrum and thermal properties from given force constants (12 atoms): 4 s on 4 vCPUs (AMD EPYC).", "phonopy, phonon density of states from given force constants (12 atoms): 2 s on 4 vCPUs (AMD EPYC).", "Together these used 9.9 vCPU-hours."]}}